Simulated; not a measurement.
{"formula": "Rb2VI4Cl2", "space_group": "C2/m", "property": "band gap", "method": {"name": "HSE06, without phonons or spin–orbit coupling, but for the values that name the coupling", "program": "dft", "known_error": "In our tests on 44 magnetic insulators of 3d metals, HSE06 missed the measured gap, mostly an edge of absorption, by 0.7 eV on average, and was usually too wide."}, "notes": ["Whether the gap is direct is judged in the zone of the magnetic cell, which is twice as large as the crystal's primitive cell and folds its bands.", "HSE06 can hold up moments and open a false gap in a compound that is really a metal, as many with one d electron or a mixed valence are.", "That is with the moments along c, and is only an estimate, since a magnet's band edges may be other states in the two methods.", "The remaining notes are on the crystal's structure and ground state.", "r²SCAN+U+rVV10 can choose the wrong magnetic order, or give one to a crystal that really has none.", "A U can give moments to a compound with one d electron that really has none, as it does the metal SrVO₃, and VO₂, whose ions really pair."], "caution": "The crystal's structure or ground state is in some doubt; see the notes after the results.", "values": {"band_gap_eV": 1.13, "gap_type": "direct", "least_direct_gap_eV": 1.13, "band_gap_with_spin_orbit_eV": 1.09, "sizes_of_the_largest_moments_within_atomic_spheres_μB": {"V": 1.01}}, "structure": {"cell": {"a": 12.638, "b": 8.073, "c": 8.094, "beta": 130.18}, "sites": [["Rb", "4i", 0.2493, 0, 0.7848], ["V", "2a", 0, 0, 0], ["I", "8j", 0.024, 0.2426, 0.2653], ["Cl", "4i", 0.2308, 0, 0.2001]], "relaxed_in": "r²SCAN+U+rVV10 (U = 1 eV on V)", "starting_structure": "a calculated one, made by putting other elements into a structure from the Materials Project or the Crystallography Open Database and relaxing it with the learned potential PET-OMat"}, "ground_state": {"method": "r²SCAN+U+rVV10", "program": "dft", "energy_above_hull_meV_per_atom": 82, "band_gap_eV": 0.31, "band_gap_with_spin_orbit_eV": 0.27, "magnetic_order": "antiferromagnetic", "kind_of_order_is_decided_in_this_method": false}, "notes_on_the_results": {"notes": ["The gap with spin–orbit coupling is HSE06's, less the 0.04 eV that the coupling takes from the gap in r²SCAN+U+rVV10 on this structure.", "The coupling changes the ground state's gap by at most a third, and on average narrows its direct gaps by under a third of the least one, so the bands are taken not to be inverted by it.", "The remaining notes are on the crystal's structure and ground state.", "The magnetic order is undecided, since the lowest states are too close to rank with confidence. The spins lie 7.5 Å or more apart and hardly couple, so they would be paramagnetic at all but the lowest temperatures."]}, "run_times": {"this_property": ["HSE06 single point with band energies (18 atoms, 12 k-points, bands at 6 k-points, spin-polarised): 67 s on 32 vCPUs (Intel Xeon)."]}}